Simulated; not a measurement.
{"formula": "Pd2Pt2Au3", "space_group": "C2/m", "property": "optical response and colour of a metal", "method": {"name": "r²SCAN", "program": "dft", "known_error": "In our tests on 21 metals, its reflectance near 633 nm missed the measured one by 4 percentage points in the median, but by 19 to 28 in copper, TiN and AuAl₂, and in an earlier test by 38 in VN."}, "notes": ["The spectrum is that of independent particles, without local fields or spin–orbit coupling. The free electrons' damping isn't calculated, but taken as 0.1 eV. The transitions between bands are smeared by 0.1 eV, and their lifetimes, which would smooth peaks and dips, are left out.", "A reflectance is a flat surface's at normal incidence, and the colour is that of its mirror reflection in daylight. They and ε are means over polarisations. The film is free-standing and has that mean ε, and the sunlight is AM1.5G. The sphere is far smaller than the wavelength, and a value for a range is a mean over photon energy.", "r²SCAN puts the filled d bands of Au too high, so any transitions from them begin too low, in a true metal by some tenths of an eV.", "The lowest plasmon is taken as the first energy at which ε₁ rises through zero with an ε₂ under 2, or under 5 if that zero is sharp."], "structure": {"cell": {"a": 12.452, "b": 2.819, "c": 6.928, "beta": 112.11}, "sites": [["Pd", "4i", 0.1426, 0, 0.4319], ["Pt", "4i", 0.4329, 0, 0.2922], ["Au", "2a", 0, 0, 0], ["Au", "4i", 0.2824, 0, 0.8499]], "relaxed_in": "r²SCAN", "starting_structure": "a calculated one from the Alexandria database"}, "values": {"unscreened_plasma_energy_of_free_electrons_eV": 4.99, "least_unscreened_plasma_energy_over_polarisations_eV": 4.58, "polarisation_of_plasmon_and_onset": "in the direction in which the crystal conducts best", "lowest_plasmon_eV": null, "interband_onset_eV": null, "reflectance_percent": {"450 nm": 59, "550 nm": 65, "633 nm": 68, "650 nm": 69}, "permittivity_at_633_nm": {"ε1": -13, "ε2": 19}, "interband_ε2": {"0.5 eV": 127, "0.75 eV": 68, "1 eV": 46, "1.25 eV": 35, "1.5 eV": 26, "2 eV": 18, "3 eV": 10, "5 eV": 4.8}, "plasmonic_quality_−ε1/ε2_at_633_nm": 0.69, "colour_CIELAB": {"L*": 84, "a*": 1, "b*": 5, "C*": 5}, "sunlight_absorbed_by_an_opaque_piece_percent": 29, "daylight_through_a_10_nm_film_percent": 25, "width_of_hyperbolic_range_eV": 0.0, "absorption_of_a_small_sphere_in_water_um2_per_um3": {"400 to 700 nm": 18, "700 to 1350 nm": 3.5}, "mean_interband_ε2_from_800_to_2500_nm": 53}, "ground_state": {"method": "r²SCAN", "program": "dft", "energy_above_hull_meV_per_atom": 69, "magnetic_order": "none"}, "notes_on_the_results": {"notes": ["The free electrons' plasma energy is 4.99 eV (5.6 along b, 4.8 at 7° from c and 4.6 nearly perpendicular to the bc plane). The plasmon is given for light polarised in the direction in which the crystal conducts best. That polarisation's ε₁ first rises through zero at 5.67 eV, but with an ε₂ of 4.4 that is too damped to count as a plasmon. With such a loss a zero counts only if its width is under a fifth of its energy, and this one's width is 5.43 eV. That polarisation has no plasmon up to 24 eV.", "For light polarised in the direction in which the crystal conducts best, the ε₂ of the transitions between bands is already over 1 at 0.3 eV, the lowest energy that is looked at, so no onset is given.", "At 633 nm, depending on the polarisation, the reflectance runs from 65 to 70%, a contrast of 5 points.", "The absorption of a small sphere of it in water has no strong, clear peak between 0.5 and 5 eV, but rises to 88 μm² per μm³ by 5 eV. The sphere's plasmon needs ε₁ near −3.5 and a small ε₂.", "From 5.63 eV to 5.71 eV, ε₁ is negative for one polarisation and positive for another. But to count as hyperbolic it has to be larger in size than ε₂ in both, and no such range is 0.05 eV wide. Within that stretch it comes nearest at 5.66 eV, where ε is −0.07 + 4.3i at 35° from a and 0.07 + 4.3i at 13° from c."]}, "run_times": {"this_property": ["r²SCAN single point with independent-particle optics (7 atoms, 525 k-points, 122 bands, k·p interpolation between the k-points): 5.5 min on 4 vCPUs (Intel Xeon)."]}}